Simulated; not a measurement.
{"formula": "C20H14F2O3", "space_group": "P-1", "property": "relaxed structure and formation energy", "method": {"name": "r²SCAN+rVV10", "program": "dft", "known_error": "On molecular and organic crystals with hydrogen in our tests, none with a Hubbard U, it put 14 formation energies 0.1 eV per atom below their measured enthalpies, and made volumes 5% too small, on average. Its competing phases and elements may have used any of our builds. Put on one zero, their energies agreed within 0.13 meV per atom in nine of ten, but about one magnetic run in fifty ended in another state."}, "notes": ["The hull is built from a list of measured and predicted phases of these elements, in the same method. Most of those were relaxed by a learned potential and then loosely by DFT, which in a few left the potential's cell as it was.", "The formation energy leaves out zero-point energy, which matters with so much hydrogen.", "The cohesive energy is relative to free atoms, and not to free molecules.", "An organic compound can lie far above the hull and still keep, since its bonds change only over high barriers.", "The groups are judged by their atoms' distances, and leave out bonds to metals.", "A label such as C1 counts that element's sites, in the structure's order.", "The formation energy is relative to graphite, H₂ molecules, O₂ molecules and F₂ molecules.", "Our list of phases has no other structure of this formula, so none was compared.", "In a crystal of molecules, the gap in r²SCAN+rVV10 was typically 35 to 45% narrower than by G₀W₀ in our tests."], "structure": {"cell": {"a": 6.402, "b": 9.238, "c": 13.203, "alpha": 101.7, "beta": 99.96, "gamma": 93.06}, "sites": [["C", "2i", 0.013, 0.3095, -0.0039], ["C", "2i", 0.0177, 0.6186, 0.8224], ["C", "2i", 0.0898, 0.2167, 0.6339], ["C", "2i", 0.0931, 0.3497, 0.7053], ["C", "2i", 0.0835, 0.0173, 0.21], ["C", "2i", 0.1106, 0.6808, 0.9262], ["C", "2i", 0.1172, 0.924, 0.2805], ["C", "2i", 0.1544, 0.2128, 0.5381], ["C", "2i", 0.1518, 0.4824, 0.679], ["C", "2i", 0.1975, 0.4324, 0.2061], ["C", "2i", 0.2171, 0.3452, 0.5148], ["C", "2i", 0.2251, 0.3632, 0.0251], ["C", "2i", 0.2195, 0.4833, 0.5833], ["C", "2i", 0.2343, 0.0358, 0.1482], ["C", "2i", 0.291, 0.6162, 0.5472], ["C", "2i", 0.2992, 0.848, 0.2909], ["C", "2i", 0.3205, 0.4242, 0.1285], ["C", "2i", 0.3493, 0.7636, 0.6227], ["C", "2i", 0.4134, 0.9589, 0.1588], ["C", "2i", 0.4476, 0.8645, 0.2278], ["H", "2i", 0.061, 0.9268, 0.7973], ["H", "2i", 0.0559, 0.7381, 0.0855], ["H", "2i", 0.044, 0.3511, 0.7796], ["H", "2i", 0.1506, 0.1075, 0.4837], ["H", "2i", 0.2119, 0.1071, 0.0923], ["H", "2i", 0.2068, 0.8101, 0.6455], ["H", "2i", 0.2658, 0.4803, 0.288], ["H", "2i", 0.278, 0.7209, 0.9463], ["H", "2i", 0.2652, 0.3461, 0.4403], ["H", "2i", 0.3242, 0.7764, 0.3469], ["H", "2i", 0.4271, 0.8394, 0.5844], ["H", "2i", 0.4528, 0.7528, 0.6952], ["H", "2i", 0.4874, 0.4649, 0.1476], ["H", "2i", 0.4109, 0.1944, 0.7676], ["O", "2i", 0.0322, 0.0833, 0.6559], ["O", "2i", 0.1445, 0.615, 0.7467], ["O", "2i", 0.3096, 0.604, 0.455], ["F", "2i", 0.3449, 0.3557, 0.9495], ["F", "2i", 0.4374, 0.0229, 0.8996]], "relaxed_in": "r²SCAN+rVV10", "before_relaxation": {"source": "a measured one from the Crystallography Open Database", "space_group": "P-1", "cell": {"a": 6.746, "b": 9.573, "c": 13.335, "alpha": 100.52, "beta": 98.43, "gamma": 95.68}, "sites": [["C", "2i", 0.012, 0.3126, 0.0045], ["C", "2i", 0.0248, 0.6094, 0.8204], ["C", "2i", 0.0861, 0.2192, 0.6341], ["C", "2i", 0.0918, 0.3453, 0.7043], ["C", "2i", 0.0954, 0.0112, 0.2107], ["C", "2i", 0.1106, 0.673, 0.9202], ["C", "2i", 0.1225, 0.9241, 0.2822], ["C", "2i", 0.1491, 0.2202, 0.5404], ["C", "2i", 0.1522, 0.4752, 0.6782], ["C", "2i", 0.1793, 0.4384, 0.2068], ["C", "2i", 0.2133, 0.349, 0.5174], ["C", "2i", 0.2127, 0.3626, 0.0316], ["C", "2i", 0.218, 0.4808, 0.5843], ["C", "2i", 0.2423, 0.0335, 0.1517], ["C", "2i", 0.2889, 0.6132, 0.5474], ["C", "2i", 0.2975, 0.8591, 0.2959], ["C", "2i", 0.3014, 0.4251, 0.1309], ["C", "2i", 0.3461, 0.7554, 0.6205], ["C", "2i", 0.4138, 0.9673, 0.1659], ["C", "2i", 0.4435, 0.8794, 0.2352], ["H", "2i", 0.0216, 0.9453, 0.7975], ["H", "2i", 0.0422, 0.7307, 0.0636], ["H", "2i", 0.0555, 0.3435, 0.7688], ["H", "2i", 0.148, 0.135, 0.4937], ["H", "2i", 0.2262, 0.0919, 0.1033], ["H", "2i", 0.2263, 0.7921, 0.639], ["H", "2i", 0.2348, 0.479, 0.2752], ["H", "2i", 0.2481, 0.7057, 0.9371], ["H", "2i", 0.2558, 0.3491, 0.4541], ["H", "2i", 0.3162, 0.8025, 0.3454], ["H", "2i", 0.4166, 0.8214, 0.5875], ["H", "2i", 0.4321, 0.7437, 0.6816], ["H", "2i", 0.4391, 0.4576, 0.147], ["H", "2i", 0.4407, 0.1658, 0.7586], ["O", "2i", 0.0256, 0.0867, 0.6557], ["O", "2i", 0.1537, 0.603, 0.7466], ["O", "2i", 0.3081, 0.6045, 0.4576], ["F", "2i", 0.3326, 0.3501, 0.9572], ["F", "2i", 0.4387, 0.0098, 0.8914]]}}, "values": {"formation_energy_eV_per_atom": -0.218, "energy_above_hull_meV_per_atom": 263, "cohesive_energy_eV_per_atom": 5.27, "band_gap_eV": 3.14, "gap_is_direct": true, "least_direct_gap_eV": 3.14, "density_g_per_cm3": 1.51, "volume_Å3_per_atom": 9.61, "magnetic_order": "none", "covalent_groups_of_non_metals_per_formula_unit": {"C20H14F2O3": 1}, "dimensions_of_bonding": 0, "is_polar": false, "nearest_neighbours_Å": {"C–H": 1.08, "C–O": 1.23, "C–F": 1.35, "C–C": 1.38}, "neighbours": {"C1, C4, C5, C6, C8, C10, C11, C14, C16, C17 and C20": "1 H at 1.08 to 1.09 Å and 2 C at 1.38 to 1.40 Å (C–C–C 118 to 123°)", "C2, C3, C7 and C9": "2 C at 1.38 to 1.41 Å and 1 O at 1.37 to 1.39 Å", "C12 and C19": "1 F at 1.35 Å and 2 C at 1.38 Å", "C13": "3 C (1 at 1.40, 1 at 1.41 and 1 at 1.48 Å)", "C15": "1 O at 1.23 Å and 2 C at 1.48 and 1.50 Å", "C18": "3 H at 1.09 Å and 1 C at 1.50 Å", "H1, H2, H3, H4, H5, H6, H7, H8, H9, H10, H11, H12, H13 and H14": "1 C at 1.08 to 1.09 Å", "O1 and O2": "2 C at 1.37 to 1.39 Å (118 to 119° apart)", "O3": "1 C at 1.23 Å", "F1 and F2": "1 C at 1.35 Å"}, "lowest_mixture_of_other_formulas": [{"formula": "C", "share_of_atoms": 0.474}, {"formula": "(H3O)F", "space_group": "Pnma", "share_of_atoms": 0.256, "formation_energy_eV_per_atom": -1.363, "structure_is_from": "the Materials Project"}, {"formula": "CH4", "space_group": "I-43m", "share_of_atoms": 0.192, "formation_energy_eV_per_atom": -0.258, "structure_is_from": "the Materials Project"}, {"formula": "H2O", "space_group": "R-3", "share_of_atoms": 0.077, "formation_energy_eV_per_atom": -1.067, "structure_is_from": "the Materials Project"}], "energy_above_that_mixture_meV_per_atom": 263}, "measured": ["Measured at 298 K: a = 6.746 Å, b = 9.573 Å, c = 13.335 Å, α = 100.52°, β = 98.43° and γ = 95.68° (Acta Crystallographica E, 2007; COD 2215154). The relaxed volume is 9.7% smaller. In the measured cell, the relaxed fractional coordinates put every atom but H within 0.17 Å of its measured place, and every H within 0.37 Å. A measured place of H is often rough, above all where it was found with X-rays, which hardly see H and put it too near the atom that it is bonded to."], "notes_on_the_results": {"notes": ["DFT reaches this structure both by itself and after a learned potential has taken the relaxation's first steps. No distortion of lower symmetry was looked for, except any that an order of spins or orbitals brings, so the crystal may be unstable against one.", "Its volume ends 10% smaller than in the measured structure from which it began. The calculation leaves out thermal and zero-point expansion.", "The strongest bonds, judged by their lengths, form separate C₂₀H₁₄O₃F₂ groups, and the shortest contact between those is H–O at 2.23 Å. Between atoms other than H it is F–F at 2.76 Å.", "No moments survive from a start with parallel spins.", "The band gap is direct, at the zone-boundary point k = (0.5, 0.5, −0.5). The conduction bands are as low at a point near k = (−0.3, 0.48, 0.05), to within 0.01 eV. Here k is in the reciprocal axes of the conventional cell."]}, "run_times": {"relaxation_and_ground_state": ["The learned potential PET-MAD, first guess at the structure, which DFT may not use (78 atoms): 45 s on 4 vCPUs (AMD EPYC).", "r²SCAN+rVV10 single point, 2 runs (78 atoms, 12 k-points, spin-polarised): 27 to 35 s each on 16 vCPUs (Intel Xeon).", "r²SCAN+rVV10 relaxation, 5 runs (78 atoms): from 20 s (60 k-points, 2 steps) to 61 s (12 k-points, 13 steps) on 16 vCPUs, summing to 2.6 min.", "r²SCAN+rVV10 single point with band energies, 2 runs (78 atoms, 16 k-points): 23 s (bands at 38 k-points) and 50 s (bands at 90 k-points) on 16 vCPUs (AMD EPYC).", "Together these used 81 vCPU-minutes."]}}